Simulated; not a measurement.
{"formula": "Y8ZnIn3", "space_group": "P6_3mc", "property": "electric field gradients and quadrupole couplings", "method": {"name": "r²SCAN", "program": "dft", "known_error": "In our tests on 74 crystals, none a known magnet or with a U, 83 quadrupole couplings lay typically 10% from the measured ones, but small ones can be far off, and in four salts with nearly degenerate d orbitals Fe's Mössbauer splittings were mostly 1.6 to 3 times too large."}, "notes": ["The gradients are for atoms at rest. Vzz is the tensor's principal value of largest size. A coupling is the size of eQVzz/h, for the isotope's tabulated quadrupole moment Q (Stone, IAEA, INDC(NDS)-0833, 2021). A site's number counts its element's sites in the structure's order.", "Spin–orbit coupling is left out, which can move the gradients at and beside In. In our tests it moved some heavy elements' by next to nothing, and Bi's in Bi₂Se₃ by over half.", "The gradients are those of the magnetic state, whose order, uneven filling of the orbitals or slight distortion can give a site a gradient or an asymmetry that the structure's symmetry forbids. Where it makes a site's atoms differ, the largest is given. An NQR line leaves out the hyperfine field of that order, which would split it.", "The remaining notes are on the crystal's structure and ground state.", "r²SCAN can give a metal moments that are too large, or that the real one lacks, and can choose the wrong order."], "caution": "Some of these results are doubtful; see the notes after them.", "structure": {"cell": {"a": 10.651, "c": 6.829}, "sites": [["Y", "2a", 0, 0, 0], ["Y", "2b", "1/3", "2/3", 0.1295], ["Y", "6c", 0.171, 0.829, 0.7656], ["Y", "6c", 0.4766, 0.5234, 0.485], ["Zn", "2b", "1/3", "2/3", 0.7034], ["In", "6c", 0.1661, 0.8339, 0.2471]], "relaxed_in": "r²SCAN", "starting_structure": "a guess, made by putting other elements into another crystal's structure, and relaxing or resizing it with learned potentials"}, "values": {"sites": {"Y1": {"Vzz_1e21_V_per_m2": -2.0, "asymmetry": 0.0}, "Y2": {"Vzz_1e21_V_per_m2": 2.37, "asymmetry": 0.0}, "Y3": {"Vzz_1e21_V_per_m2": -3.15, "asymmetry": 0.87}, "Y4": {"Vzz_1e21_V_per_m2": -2.67, "asymmetry": 0.55}, "Zn": {"Vzz_1e21_V_per_m2": 2.6, "asymmetry": 0.0, "isotope": "67Zn", "quadrupole_coupling_size_MHz": 7.66, "highest_NQR_line_MHz": 2.3}, "In": {"Vzz_1e21_V_per_m2": -3.31, "asymmetry": 0.81, "Vzz_axis": "at 63° to its shortest bond (to Y)", "isotope": "115In", "quadrupole_coupling_size_MHz": 61.7, "highest_NQR_line_MHz": 9.72}}}, "ground_state": {"method": "r²SCAN", "program": "dft", "energy_above_hull_meV_per_atom": 0, "magnetic_order": "ferromagnetic"}, "notes_on_the_results": {"notes": ["By Löwdin's projections, In's p orbital along the axis of Vzz holds 0.98 electrons, and the two across it 0.91 each on average. These counts move charge from anions to cations, so they compare only between sites with like neighbours, and to about 0.03 electron. In our tests an imbalance of under 0.2 electron followed the gradient poorly.", "At Y1, Y2, Y3, Y4 and Zn, a coarser mesh of k-points may change the gradient by up to a quarter, or by 0.04 × 10²¹ V/m² where it is small.", "Where the asymmetry is near 1, Vzz's sign and axis say little."]}, "run_times": {"this_property": ["r²SCAN single point with electric field gradients, 2 runs (24 atoms, spin-polarised): 2.1 min (200 k-points) and 3.1 min (360 k-points) on 16 vCPUs (AMD EPYC).", "r²SCAN single point, 2 runs (24 atoms, 288 k-points, spin-polarised): 3.3 to 14 min each on 16 vCPUs (AMD EPYC).", "Together these used 6.1 vCPU-hours."]}}